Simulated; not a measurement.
{"formula": "YNi2In3", "space_group": "P6/mmm", "property": "electric field gradients and quadrupole couplings", "method": {"name": "r²SCAN", "program": "our DFT code", "known_error": "In our tests on 74 crystals, 83 quadrupole couplings of various elements lay typically 10% from the measured ones, and within 25% four times in five, though small ones can be far off."}, "notes": ["The gradients are for atoms at rest. Vzz is the tensor's principal value of largest size. A coupling is the size of eQVzz/h, for the isotope's tabulated quadrupole moment Q (Stone, IAEA, INDC(NDS)-0833, 2021).", "Spin–orbit coupling is left out, which can move the gradients at and beside In. In our tests it moved some heavy elements' by next to nothing, and Bi's in Bi₂Se₃ by over half.", "The gradient at Ni is less sure than the known error says. In our repeats of gradients over 0.3 × 10²¹ V/m² that passed our other checks, our DFT code's and VASP's sizes differed by over a quarter at 17 of 48 sites of Ni and 12 of 44 of Ir, against 4% of all others."], "caution": "Some of these results are doubtful; see the notes after them.", "values": {"sites": {"Y": {"Vzz_1e21_V_per_m2": 3.44, "asymmetry": 0.0}, "Ni": {"Vzz_1e21_V_per_m2": 1.16, "asymmetry": 0.0, "isotope": "61Ni", "quadrupole_coupling_size_MHz": 4.54, "highest_NQR_line_MHz": 2.27}, "In": {"Vzz_1e21_V_per_m2": -11.7, "asymmetry": 0.44, "Vzz_axis": "along c", "isotope": "115In", "quadrupole_coupling_size_MHz": 218, "highest_NQR_line_MHz": 35.8}}}, "structure": {"cell": {"a": 5.72, "c": 4.119}, "sites": [["Y", "1a", 0, 0, 0], ["Ni", "2c", "1/3", "2/3", 0], ["In", "3g", 0.5, 0, 0.5]], "relaxed_in": "r²SCAN", "starting_structure": "a guess, made by putting other elements into a structure that a learned potential had relaxed, and scaling its cell"}, "ground_state": {"method": "r²SCAN", "program": "our DFT code", "energy_above_hull_meV_per_atom": 142, "magnetic_order": "none"}, "notes_on_the_results": {"notes": ["By Löwdin's projections, In's p orbital along the axis of Vzz holds 0.97 electrons, and the two across it 0.76 each on average. These counts move charge from anions to cations, so they compare only between sites with like neighbours, and to about 0.03 electron. In our tests such counts followed large changes of a gradient, but not always those of about 10%.", "At Y and Ni, a coarser mesh of k-points may change the gradient by up to a quarter, or by 0.04 × 10²¹ V/m² where it is small.", "The remaining notes are on the crystal's structure and ground state.", "Another structure of this formula, one built by analogy with a form of YNi₂Al₃, in space group P6/mmm too but with its atoms arranged differently, lies 59 meV per atom below the crystal."]}, "run_times": {"this_property": ["Our DFT code, r²SCAN single point with electric field gradients, 2 runs (6 atoms): 11 s (1,936 k-points) and 41 s (3,920 k-points) on 4 vCPUs (AMD EPYC).", "Our DFT code, r²SCAN single point (6 atoms, 972 k-points): 21 s on 4 vCPUs (AMD EPYC).", "Together these used 4.9 vCPU-minutes."]}}